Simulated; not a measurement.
{"material": "amorphous SiO₂/largely crystalline HfO₂ with an oxide layer of 50% Sn and 50% Zr", "family": "dipole layers between amorphous silica and largely crystalline hafnia", "design": {"dopant": "Zr", "codopant": "Sn", "share": 50}, "added_cations_1e14_per_cm2": {"Sn": 3.63, "Zr": 3.63}, "method": "Learned potentials made this structure. NEP89 quenched the two films, and PET-MAD relaxed them, and then, with every mass set to 25 u, melted the middle of the stack at 5000 K, held it at 3200 K for 4.5 ps, cooled it to 1400 K in 9 ps and then to 100 K, and relaxed it. r²SCAN at 500 eV (PAW, Γ point, dipole correction) then relaxed it for up to 12 steps, towards 0.12 eV/Å. Atoms tagged 0 stayed where the potentials put them, and those tagged 2 moved as one body. The undoped stacks' and crystalline oxides' values were calculated beforehand in the DFT code, with the same PAW files. A threshold shift is the vacuum step of a blank, which is the same stack with a layer of HfO₂, less this stack's.", "check_against_measurements": "This method missed its check: for six elements, differences between mean shifts were 0.32 V off, where 0.25 was allowed and predicting no change gives 0.44. That supports a large change's direction, and not its size. The other quantities are unchecked. No measured shift was compared for Sn. No measured shift was compared for Zr.", "limits": "There is no silicon channel, gate metal or fixed charge, and the layer was put at the interface by hand. The potentials have no explicit long-range electrostatics. PET-MAD's energies favour large dipoles more than r²SCAN's do, so it probably exaggerates differences between layers. The slab's free faces can set its gap. The melt's height is fixed by an assumed volume for each oxide, which the added thickness mostly repeats.", "note": "This is one small glass. Its step scatters from glass to glass by 0.6 to 1.2 V, depending on the layer, so only the mean of many is a prediction. A state's shares are as the DFT code divides it among the atoms, and another division would give other shares.", "zero_of_the_shifts": "The blank only adds HfO₂ to HfO₂, which should shift nothing, yet its vacuum step lies 0.26 ± 0.05 V from that of the stack with no layer, for an unknown cause. So the zero of these shifts is unsure by about that much, and those from the blank were mostly more negative than the measured ones. This layer's mean shift is negative from the blank and positive from the stack with no layer, so the calculation doesn't show which way it moves a threshold.", "threshold_shift_of_all_cells_V": {"mean": -0.092, "standard_error": 0.066, "cells": 121, "mean_from_the_stack_with_no_layer": 0.193}, "r2SCAN": {"vacuum_step_hafnia_less_silica_eV": -1.042, "slab_gap_eV": 3.021, "highest_filled_state_shares": {"O": 0.95, "Si": 0.0, "Hf": 0.05, "Zr": 0.0, "Sn": 0.0}, "lowest_empty_state_shares": {"O": 0.54, "Si": 0.03, "Hf": 0.02, "Zr": 0.03, "Sn": 0.37}, "threshold_shift_V": -0.42, "largest_force_left_eV_per_angstrom": 0.102, "dopants": {"Sn": {"effective_coordination_number": 4.99, "oxygen_bond_angstrom": 2.031, "share_of_its_oxygens_on_Si": 0.33, "share_of_its_oxygens_on_Hf": 0.5}, "Zr": {"effective_coordination_number": 5.04, "oxygen_bond_angstrom": 2.088, "share_of_its_oxygens_on_Si": 0.31, "share_of_its_oxygens_on_Hf": 0.5}}, "Si_O_Si_bridges": 42, "oxygens_on_one_Si": 12, "O_O_bonds": 0}, "structure_from_the_learned_potentials": {"cell_angstrom": [10.5, 10.5, 29.0], "elements": "O Si O O O O O O O O O O O Si Si Si O O Si Si O O O O Si Si O Si Si O Si O Si O O O O Si O Si Si O O O Si O O O O O Si O O O O O O O Si O Si O Si O O Si Si Si Si O O O Hf O O Hf Hf O O O O O O O O O O O O Hf O O O Hf O Hf O O O O O O Hf O Hf O O Hf Hf Hf O O Hf O O O Hf Hf O O O O Hf O Hf Hf O Hf O Hf O Hf O O Hf Hf O O O Hf O O O Hf O O O O Zr O Sn O Sn O Sn O O O O O O O O Zr O Zr Sn Zr", "tags": "011001110001000011001101111100011001001110000010100101100001111000110011111211222221112122211112112122211122112122221122112121221122211222111212111111111111111111111111", "positions_angstrom": [[9.02, 7.674, 6.027], [7.3, 6.937, 14.914], [3.453, 7.725, 10.44], [6.569, 7.898, 8.637], [5.704, 0.952, 7.679], [4.852, 0.428, 11.222], [8.658, 6.017, 15.054], [2.651, 1.321, 10.142], [7.184, 9.766, 6.089], [5.627, 4.313, 5.461], [6.888, 3.154, 7.346], [10.34, 3.46, 12.53], [9.786, 10.264, 5.987], [10.114, 6.482, 6.365], [3.222, 9.884, 6.307], [6.782, 3.162, 5.718], [5.83, 6.272, 15.022], [1.742, 8.592, 14.191], [4.653, 4.762, 6.727], [9.652, 3.538, 6.002], [5.562, 6.131, 10.3], [0.758, 7.226, 10.4], [3.261, 10.345, 7.859], [0.467, 0.527, 13.418], [4.791, 7.252, 11.205], [2.053, 7.882, 9.671], [1.71, 9.451, 9.592], [9.966, 7.533, 11.308], [9.175, 4.836, 8.624], [6.327, 1.685, 5.227], [5.993, 0.391, 6.155], [7.115, 10.318, 9.916], [6.249, 1.014, 10.615], [0.166, 2.249, 5.86], [3.303, 5.57, 6.302], [7.812, 4.109, 12.038], [5.41, 5.811, 7.693], [2.508, 6.942, 6.719], [5.875, 2.352, 9.736], [7.164, 2.854, 12.889], [7.721, 8.889, 9.351], [2.224, 7.022, 8.312], [3.272, 8.268, 6.227], [9.987, 6.098, 7.957], [8.67, 9.215, 6.518], [1.891, 0.118, 5.686], [8.663, 8.136, 10.506], [4.352, 3.371, 7.563], [8.158, 2.59, 14.132], [10.084, 5.055, 5.555], [0.534, 0.724, 6.39], [9.688, 4.406, 10.106], [1.067, 7.062, 6.008], [3.384, 1.922, 12.79], [5.662, 3.057, 13.456], [8.748, 9.251, 8.139], [8.274, 3.358, 5.146], [9.363, 3.619, 7.585], [5.638, 2.512, 8.152], [4.336, 6.742, 12.646], [1.186, 9.634, 13.059], [5.866, 8.486, 11.356], [9.386, 4.482, 11.717], [4.597, 10.316, 5.587], [0.81, 0.624, 8.019], [6.348, 6.304, 8.893], [4.303, 2.387, 14.11], [3.308, 0.831, 11.6], [2.168, 0.381, 8.909], [7.698, 5.417, 8.888], [8.777, 8.766, 18.184], [9.703, 6.103, 12.124], [0.1, 7.754, 17.896], [4.298, 0.356, 17.838], [6.942, 0.728, 19.693], [1.995, 0.719, 23.421], [1.936, 9.878, 19.635], [0.358, 3.807, 20.311], [3.744, 7.118, 23.853], [3.744, 9.925, 23.794], [7.243, 9.927, 23.802], [7.246, 1.868, 23.852], [3.744, 4.675, 23.799], [0.606, 10.047, 17.922], [2.687, 5.276, 17.796], [5.578, 6.075, 18.091], [8.984, 4.722, 21.845], [2.244, 6.068, 14.73], [8.993, 7.443, 22.038], [8.994, 0.721, 23.424], [5.493, 9.97, 21.84], [7.616, 3.427, 16.837], [3.8, 6.068, 19.983], [5.302, 10.076, 19.728], [0.138, 9.043, 20.216], [1.995, 5.97, 23.426], [7.231, 8.744, 20.202], [5.574, 8.656, 18.249], [8.983, 9.971, 21.84], [7.448, 3.515, 19.924], [7.242, 4.678, 23.807], [5.493, 4.722, 21.845], [5.496, 0.72, 23.425], [9.098, 1.286, 18.697], [5.524, 4.768, 19.656], [6.991, 0.352, 16.879], [3.744, 1.866, 23.852], [0.245, 3.306, 22.326], [0.341, 1.581, 17.688], [1.975, 5.098, 19.773], [1.992, 4.717, 21.843], [1.559, 1.353, 19.317], [3.746, 8.556, 22.323], [1.995, 2.191, 22.034], [5.494, 7.443, 22.04], [1.992, 9.966, 21.838], [3.911, 7.356, 18.346], [9.183, 4.815, 19.655], [0.242, 9.925, 23.791], [0.245, 7.118, 23.852], [3.723, 8.709, 20.097], [0.207, 3.626, 15.36], [0.245, 8.555, 22.322], [3.536, 3.579, 20.126], [7.244, 3.311, 22.329], [8.801, 10.072, 19.743], [7.246, 7.119, 23.854], [3.745, 3.307, 22.325], [8.705, 6.05, 17.882], [9.113, 4.574, 16.455], [0.246, 1.866, 23.851], [8.993, 5.972, 23.429], [5.497, 2.193, 22.04], [7.266, 6.006, 20.008], [7.191, 7.347, 18.538], [5.495, 5.971, 23.43], [8.994, 2.195, 22.038], [0.243, 4.676, 23.797], [3.782, 0.775, 20.208], [3.482, 2.089, 18.706], [5.343, 3.007, 18.454], [1.994, 7.44, 22.036], [10.025, 3.689, 18.018], [7.244, 8.56, 22.326], [7.254, 8.166, 16.066], [2.008, 8.066, 18.408], [2.128, 2.587, 17.184], [0.276, 6.261, 19.439], [4.061, 7.147, 14.567], [5.016, 9.02, 14.253], [8.535, 9.885, 15.908], [7.603, 7.561, 13.455], [6.581, 9.17, 13.04], [3.459, 3.522, 14.915], [7.214, 2.138, 18.265], [4.64, 1.104, 15.067], [0.453, 6.164, 16.478], [9.819, 1.026, 15.894], [7.759, 10.325, 14.085], [10.049, 8.469, 15.861], [7.129, 1.538, 11.872], [10.474, 8.589, 12.477], [3.942, 8.151, 16.386], [2.074, 4.395, 16.069], [2.463, 10.038, 12.127], [0.384, 7.076, 14.664], [10.064, 2.145, 14.078], [5.151, 9.986, 16.202]]}, "structure_after_r2SCAN": {"cell_angstrom": [10.5, 10.5, 29.0], "elements": "O Si O O O O O O O O O O O Si Si Si O O Si Si O O O O Si Si O Si Si O Si O Si O O O O Si O Si Si O O O Si O O O O O Si O O O O O O O Si O Si O Si O O Si Si Si Si O O O Hf O O Hf Hf O O O O O O O O O O O O Hf O O O Hf O Hf O O O O O O Hf O Hf O O Hf Hf Hf O O Hf O O O Hf Hf O O O O Hf O Hf Hf O Hf O Hf O Hf O O Hf Hf O O O Hf O O O Hf O O O O Zr O Sn O Sn O Sn O O O O O O O O Zr O Zr Sn Zr", "tags": "011001110001000011001101111100011001001110000010100101100001111000110011111211222221112122211112112122211122112122221122112121221122211222111212111111111111111111111111", "positions_angstrom": [[9.02, 7.674, 6.027], [7.149, 6.835, 14.713], [3.465, 7.794, 10.354], [6.569, 7.898, 8.637], [5.704, 0.952, 7.679], [4.897, 0.448, 11.271], [8.477, 5.893, 14.857], [2.689, 1.31, 10.124], [7.184, 9.766, 6.089], [5.627, 4.313, 5.461], [6.888, 3.154, 7.346], [10.266, 3.37, 12.454], [9.786, 10.264, 5.987], [10.114, 6.482, 6.365], [3.222, 9.884, 6.307], [6.782, 3.162, 5.718], [5.678, 6.18, 14.846], [1.719, 8.489, 14.081], [4.653, 4.762, 6.727], [9.652, 3.538, 6.002], [5.539, 6.099, 10.27], [0.767, 7.206, 10.392], [3.261, 10.345, 7.859], [0.507, 0.496, 13.375], [4.762, 7.247, 11.126], [2.038, 7.896, 9.65], [1.664, 9.458, 9.578], [9.964, 7.516, 11.275], [9.175, 4.836, 8.624], [6.327, 1.685, 5.227], [5.993, 0.391, 6.155], [7.146, 10.316, 9.948], [6.279, 1.034, 10.622], [0.166, 2.249, 5.86], [3.303, 5.57, 6.302], [7.777, 4.191, 12.026], [5.41, 5.811, 7.693], [2.508, 6.942, 6.719], [5.87, 2.351, 9.732], [7.119, 2.922, 12.854], [7.717, 8.882, 9.349], [2.224, 7.022, 8.312], [3.272, 8.268, 6.227], [9.987, 6.098, 7.957], [8.67, 9.215, 6.518], [1.891, 0.118, 5.686], [8.653, 8.08, 10.475], [4.352, 3.371, 7.563], [8.099, 2.666, 14.117], [10.084, 5.055, 5.555], [0.534, 0.724, 6.39], [9.69, 4.446, 10.108], [1.067, 7.062, 6.008], [3.33, 1.95, 12.726], [5.605, 3.075, 13.382], [8.748, 9.251, 8.139], [8.274, 3.358, 5.146], [9.363, 3.619, 7.585], [5.638, 2.512, 8.152], [4.231, 6.695, 12.513], [1.196, 9.596, 13.005], [5.83, 8.473, 11.263], [9.366, 4.479, 11.712], [4.597, 10.316, 5.587], [0.81, 0.624, 8.019], [6.348, 6.304, 8.893], [4.257, 2.383, 14.043], [3.324, 0.82, 11.586], [2.168, 0.381, 8.909], [7.698, 5.417, 8.888], [8.583, 8.68, 17.905], [9.76, 6.097, 12.164], [-0.088, 7.606, 17.677], [4.084, 0.22, 17.643], [6.76, 0.576, 19.47], [1.811, 0.57, 23.19], [1.733, 9.744, 19.411], [0.171, 3.663, 20.076], [3.56, 6.969, 23.622], [3.56, 9.776, 23.562], [7.058, 9.778, 23.57], [7.061, 1.719, 23.62], [3.56, 4.527, 23.567], [0.357, 9.955, 17.766], [2.531, 5.254, 17.597], [5.383, 5.96, 17.885], [8.8, 4.573, 21.614], [2.1, 5.963, 14.511], [8.809, 7.294, 21.806], [8.809, 0.572, 23.192], [5.308, 9.821, 21.608], [7.396, 3.362, 16.712], [3.61, 5.949, 19.793], [5.116, 9.943, 19.52], [-0.052, 8.859, 19.983], [1.81, 5.821, 23.194], [7.085, 8.597, 19.966], [5.409, 8.545, 18.022], [8.799, 9.822, 21.608], [7.261, 3.378, 19.741], [7.058, 4.529, 23.576], [5.309, 4.573, 21.613], [5.311, 0.572, 23.194], [8.917, 1.207, 18.548], [5.328, 4.649, 19.439], [6.844, 0.247, 16.682], [3.56, 1.717, 23.62], [0.061, 3.158, 22.094], [0.153, 1.528, 17.544], [1.79, 4.964, 19.569], [1.808, 4.569, 21.612], [1.387, 1.22, 19.127], [3.562, 8.407, 22.091], [1.811, 2.042, 21.802], [5.31, 7.294, 21.809], [1.807, 9.818, 21.607], [3.712, 7.232, 18.139], [8.999, 4.691, 19.434], [0.058, 9.776, 23.56], [0.061, 6.969, 23.62], [3.533, 8.571, 19.863], [0.089, 3.513, 15.211], [0.061, 8.406, 22.09], [3.354, 3.458, 19.902], [7.06, 3.162, 22.097], [8.644, 9.94, 19.513], [7.062, 6.97, 23.622], [3.561, 3.158, 22.094], [8.554, 5.949, 17.656], [8.914, 4.432, 16.216], [0.062, 1.718, 23.619], [8.809, 5.823, 23.197], [5.312, 2.045, 21.808], [7.082, 5.87, 19.766], [7.006, 7.217, 18.303], [5.311, 5.822, 23.198], [8.81, 2.046, 21.806], [0.059, 4.527, 23.565], [3.612, 0.651, 20.016], [3.307, 1.951, 18.514], [5.161, 2.872, 18.264], [1.81, 7.292, 21.804], [9.84, 3.587, 17.793], [7.06, 8.411, 22.094], [7.11, 8.064, 15.862], [1.811, 7.972, 18.139], [1.943, 2.54, 17.05], [0.101, 6.12, 19.225], [3.906, 7.063, 14.414], [4.915, 8.964, 14.115], [8.423, 9.755, 15.8], [7.466, 7.486, 13.27], [6.506, 9.15, 12.954], [3.41, 3.502, 14.855], [7.035, 2.027, 18.095], [4.589, 1.066, 14.933], [0.295, 6.035, 16.247], [9.666, 0.924, 15.758], [7.802, 10.243, 13.916], [9.928, 8.353, 15.642], [7.18, 1.618, 11.834], [10.445, 8.602, 12.412], [3.776, 8.063, 16.2], [1.921, 4.328, 15.906], [2.488, 10.015, 12.096], [0.28, 6.976, 14.435], [9.958, 2.033, 13.975], [5.015, 9.881, 16.053]]}, "run_times": ["melt and quench of 2 cells with the learned potential PET-MAD, 64 runs (168 atoms): 2,034 to 7,077 s each on 4 vCPUs (AMD EPYC, Intel Xeon).", "r²SCAN relaxation, 127 runs (168 atoms): 129 to 1,223 s each on 16 vCPUs (AMD EPYC, Intel Xeon).", "HSE06 single point, 4 runs (168 atoms): 592 to 696 s each on 16 vCPUs (AMD EPYC, Intel Xeon)."]}